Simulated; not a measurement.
{"title": "Diffusion of Ag through TiSi₂, by Si vacancies", "series": ["Ag in silicides, on a non-metal's site", "Guests in TiSi₂, on the Si site"], "method": "Plane-wave PAW DFT in our DFT code, in a neutral periodic cell of the ideal crystal, of fixed size, at 0 K, with no zero-point energy or spin–orbit coupling. The learned potential PET-OMat-S 1.0 proposed starting structures, and gives none of the values. r²SCAN relaxed them with quicker settings: a 2×2×2 k-mesh, a smearing of 0.2 eV, coarser grids, larger cores for a host's late metals, and plane waves that fade out around 390 eV. r²SCAN's energies are single points at those structures, on a 6×6×5 mesh (interpolated from a coarser one) with that cutoff at 450 eV and a search for lower electronic and magnetic states, and are extrapolated from a smearing of 0.1 eV to none. PBEsol, RPBE and optB86b-vdW gave single points on the coarse mesh, with spin only where r²SCAN has moments and with those structures stretched to each one's own lattice, and take r²SCAN's correction for the mesh.", "search": "The potential found 27 forms and tried 81 paths between them. r²SCAN then made 18 relaxations, screened the saddles that could matter by single points, and made 13 climbing-image elastic bands, from bent starts. No saddle's vibrations were calculated. The search allows one vacancy, within 5.5 Å of the guest, and at most one host atom on a wrong site, so it leaves out clusters of vacancies. This is diffusion through the perfect lattice, while in a real film grain boundaries are often much faster.", "definitions": "The migration barrier is the highest saddle of the lowest path found on which the guest can travel without end, over the defect's lowest form. The pair has to travel as a whole, so the vacancy must also get round the guest, or leave it and come back. A binding energy is positive where the two attract. The activation energies are the highest saddle over the lone guest on its site, with and without the cost of making the vacancy, and hold at low temperature while few guests are paired. But where a vacancy costs less than the binding energy, most guests on these sites are paired in equilibrium, so the one with equilibrium vacancies counts from the pair, and equals the migration barrier. Clusters aren't allowed for. A guest that prefers another sort of site has to pay that difference too. A removed host atom goes to a reservoir at either of two limits. Each is where the host meets that pure element (hexagonal close-packed Ti; diamond-cubic Si) or, if that comes first, where the other element's vacancies cost nothing. Each method has its own limits, which are named as in r²SCAN. These are outer bounds, which ignore antisites, the host's other compounds and any that the guest would form. A relaxation volume is by how much the defect would swell the crystal at a fixed shape (which the bulk modulus also assumes), and directions are on the conventional cell's three axes.", "known_errors": "Against measurements, the main method's activation energies with equilibrium vacancies, taken at a pure element's chemical potential or midway between the two and not at these records' narrower limits, were 51% off on average (2.25 eV, and at worst 101% too high, for Mo in MoSi₂) for 10 cases in TiC, ZrC, NbC, NiAl, MoSi₂, TiSi₂, CoSi₂ and TiN, and 9 were too high. That misses our mark for the values. The other functionals erred alike. The cell's size and the search's limits explain a part. The rest, which wasn't tested, is probably that real samples are off stoichiometry, and diffuse by clusters of defects or along boundaries. So diffusion in a real film may be many decades faster. The barrier wasn't checked apart from the other terms. In tests, a final mesh 1.6 times as dense moved 9 barriers by 0.01 eV on average (0.4% of their size, and 0.03 eV at most), and 21 vacancies' formation energies by 0.03 eV on average (1.4% of their size, and 0.13 eV at most). Cells of twice the size moved 14 barriers by 0.09 eV on average (3.0% of their size, and 0.39 eV at most), and 12 vacancies' formation energies by 0.07 eV on average (2.3% of their size, and 0.29 eV at most). VASP in our DFT code's place moved 7 barriers by 0.01 eV on average (0.3% of their size, and 0.02 eV at most), and 4 vacancies' formation energies by 0.01 eV on average (0.3% of their size, and 0.02 eV at most). The search can miss a lower path or form. Of 53 routes that a test searched again, twice as hard and with other potentials, 4 ended with a saddle or a resting form over 0.1 eV lower, and 2 with one that much higher, by up to 23% of the barrier. Binding energies are less sure in proportion. The denser mesh moved 7 of them by 0.03 eV on average (9% of their size, and 0.06 eV at most), and the larger cells moved 10 by 0.04 eV (10%, and 0.14 eV at most).", "host": {"name": "TiSi₂", "structure": "the C54 phase", "space_group": "Fddd (70)", "r²SCAN lattice constants, Å": [4.779, 8.227, 8.523], "r²SCAN bulk modulus, GPa": 151, "supercell": "96 sites, at least 11.85 Å from their images", "formation energy, eV per atom": {"r²SCAN": -0.53, "PBEsol": -0.67, "RPBE": -0.52, "optB86b-vdW": -0.55}, "r²SCAN mean Bader charges, e": {"Ti": 1.25, "Si": -0.62}, "r²SCAN chemical potentials, in eV from the pure elements'": {"Ti-rich": {"Ti": 0.0, "Si": -0.79}, "Si-rich": {"Ti": -1.59, "Si": 0.0}}}, "values": {"migration barrier, eV": {"r²SCAN": 1.03, "PBEsol": 1.13, "RPBE": 1.03, "optB86b-vdW": 0.98}, "vacancy's formation energy, eV": {"against pure Si": {"r²SCAN": 2.46, "PBEsol": 2.91, "RPBE": 2.34, "optB86b-vdW": 2.54}, "Ti-rich": {"r²SCAN": 1.67, "PBEsol": 1.91, "RPBE": 1.56, "optB86b-vdW": 1.72}, "Si-rich": {"r²SCAN": 2.46, "PBEsol": 2.91, "RPBE": 2.34, "optB86b-vdW": 2.54}}, "activation energy with equilibrium vacancies, eV": {"Ti-rich": {"r²SCAN": 2.07, "PBEsol": 2.41, "RPBE": 2.0, "optB86b-vdW": 2.12}, "Si-rich": {"r²SCAN": 2.86, "PBEsol": 3.41, "RPBE": 2.77, "optB86b-vdW": 2.95}}, "binding energy of the lowest pair, eV": {"r²SCAN": 0.64, "PBEsol": 0.63, "RPBE": 0.6, "optB86b-vdW": 0.58}, "activation energy at a fixed concentration of vacancies, eV": {"r²SCAN": 0.4, "PBEsol": 0.5, "RPBE": 0.43, "optB86b-vdW": 0.4}, "r²SCAN binding energy of a pair 5.32 Å apart, partly with the quicker settings, eV": 0.11, "the path's highest hop that moves the guest": {"in which": "the guest moves 2.57 Å", "its top over the lowest pair, eV": {"r²SCAN": 0.81, "PBEsol": 0.84, "RPBE": 0.79, "optB86b-vdW": 0.76}}, "directions": "That barrier is for travel within the (0 0 1) plane or any equivalent. A vacancy that goes further than 5.5 Å from the guest wasn't tried, and might open more directions at that barrier.", "migration barrier in all three dimensions (an upper bound), eV": {"r²SCAN": 1.25, "PBEsol": 1.24, "RPBE": 1.17, "optB86b-vdW": 1.14}, "agreement": "r²SCAN, PBEsol, RPBE and optB86b-vdW put the migration barrier from 0.98 to 1.13 eV, a spread of 15% of r²SCAN's value."}, "rates": {"about": "Each is log₁₀ of a rate in s⁻¹, as ν exp(−E/kT) with that functional's energy. ν is 3.4 THz, the frequency in a sine-shaped well of the limiting hop's r²SCAN height, length and mass. That leaves out the entropy and the number of equivalent hops, which can add two or more decades, and an error of 0.1 eV is 0.75 decades at 400 °C.", "one pair's passages over the highest saddle": {"100 °C": {"r²SCAN": -1.4, "PBEsol": -2.7, "RPBE": -1.4, "optB86b-vdW": -0.7}, "400 °C": {"r²SCAN": 4.8, "PBEsol": 4.1, "RPBE": 4.8, "optB86b-vdW": 5.2}, "800 °C": {"r²SCAN": 7.7, "PBEsol": 7.2, "RPBE": 7.7, "optB86b-vdW": 7.9}}}, "the lowest form, in r²SCAN": {"form": "The guest lies off the sites, 1.34 Å from the nearest. Empty sites: Si (1.3 Å from the guest), Si (1.3 Å from the guest).", "guest's nearest atoms' distances, Å": {"Si": [2.58, 2.58, 2.58, 2.58], "Ti": [2.59, 2.59, 3.14, 3.14, 3.14, 3.14]}, "guest's Bader charge, e": -0.64, "guest's Bader volume, Å³": 19.6, "guest's moment, μB": 0.0, "relaxation volume, Å³": 5.9, "atoms around the guest (x y z from it, Å)": "Si -1.24 0.71 -2.14; Si 1.24 0.71 2.14; Si -1.24 -0.71 2.14; Si 1.24 -0.71 -2.14; Ti 2.59 0.00 0.00; Ti -2.59 0.00 0.00; Ti 1.18 2.00 -2.11; Ti -1.18 2.00 2.11; Ti -1.18 -2.01 -2.11; Ti 1.18 -2.01 2.11"}, "the highest saddle, in r²SCAN": {"on a hop in which": "an atom of Si moves 2.69 Å", "that atom's nearest atoms' distances, Å": {"Si": [2.31, 2.45], "Ti": [2.51, 2.54, 2.57, 2.67]}, "guest's nearest atoms' distances, Å": {"Si": [2.56, 2.64, 2.74, 2.8, 3.12, 3.16, 3.2, 3.21, 3.22], "Ti": [2.66, 2.67, 2.76, 2.82, 2.86]}, "guest's Bader charge, e": -0.58, "guest's Bader volume, Å³": 17.6, "guest's moment, μB": 0.0, "relaxation volume, Å³": 10.2, "atoms around the guest (x y z from it, Å)": "Si 1.16 0.72 -2.17; Si -1.29 0.64 2.21; Ti -1.33 -0.71 -2.20; Ti 1.15 -0.74 2.29; Si -0.11 2.74 0.03; Ti 2.32 1.50 0.03; Si -2.44 -1.38 0.03; Ti -0.11 -2.82 0.03; Ti -2.50 1.38 0.04; Si 1.04 -2.03 -2.13; Si 1.07 2.05 2.16; Si -1.26 2.06 -2.09; Si -1.27 -2.01 2.15; Si 3.07 -0.86 0.44"}, "path": {"about": "Energies here are r²SCAN's with the quicker settings, over form A, which is the lowest with the final ones. These hops can be repeated without end, and each round advances the guest by 2.39 Å along [1 0 0] on average.", "forms": {"A": {"energy, eV": 0.0, "form": "The guest lies off the sites, 1.34 Å from the nearest. Empty sites: Si (1.3 Å from the guest), Si (1.3 Å from the guest)."}, "B": {"energy, eV": 0.55, "form": "The guest is on a site of Si, 0.02 Å from its centre. Empty site: Si (4.7 Å from the guest)."}, "C": {"energy, eV": 0.51, "form": "The guest is on a site of Si, 0.02 Å from its centre. Empty site: Si (5.5 Å from the guest)."}, "D": {"energy, eV": 0.53, "form": "The guest is on a site of Si, 0.03 Å from its centre. Empty site: Si (4.8 Å from the guest)."}, "E": {"energy, eV": 0.45, "form": "The guest is on a site of Si, 0.13 Å from its centre. Empty site: Si (2.7 Å from the guest)."}}, "hops": [{"from": "A", "to": "B", "in which": "an atom of Si moves 2.66 Å and the guest moves 1.31 Å", "top, eV": 0.76}, {"from": "B", "to": "C", "in which": "an atom of Si moves 2.66 Å", "top, eV": 0.93}, {"from": "C", "to": "D", "in which": "an atom of Si moves 2.59 Å", "top, eV": 0.82}, {"from": "D", "to": "E", "in which": "an atom of Si moves 2.69 Å", "top, eV": 0.93}, {"from": "E", "to": "E", "in which": "the guest moves 2.57 Å", "top, eV": 0.76}, {"from": "E", "to": "D", "in which": "an atom of Si moves 2.69 Å", "top, eV": 0.93}, {"from": "D", "to": "C", "in which": "an atom of Si moves 2.59 Å", "top, eV": 0.82}, {"from": "C", "to": "B", "in which": "an atom of Si moves 2.66 Å", "top, eV": 0.93}, {"from": "B", "to": "A", "in which": "an atom of Si moves 2.66 Å and the guest moves 1.31 Å", "top, eV": 0.76}]}, "run_times": ["r²SCAN relaxation of the perfect supercell, in our DFT code (96 atoms): 31 s on 16 vCPUs (AMD EPYC).", "r²SCAN single points at the full cutoff, on the fine mesh with a search for lower electronic states, and on the coarse mesh, in our DFT code, 11 runs (95 to 96 atoms): 286 to 559 s each on 16 vCPUs (AMD EPYC).", "single points in PBEsol, RPBE, optB86b-vdW, in our DFT code, 4 runs (95 to 96 atoms): 58 to 661 s each on 8 vCPUs (AMD EPYC).", "relaxations of a reference crystal or molecule in each functional, in our DFT code, 8 runs (2 to 8 atoms): 5 to 98 s each on 8 vCPUs (AMD EPYC).", "a search for forms and paths with the learned potential PET-OMat-S 1.0, which only proposes structures (95 atoms): 312 s on 8 vCPUs (AMD EPYC).", "a stretch of the search for the lowest path, which is many r²SCAN relaxations and elastic bands, in our DFT code, 2 runs (95 atoms): 375 to 2,790 s each on 16 vCPUs (AMD EPYC).", "a search for single sites' forms with the learned potential PET-OMat-S 1.0, which only proposes structures, 2 runs (95 to 96 atoms): 44 to 204 s each on 4 vCPUs (AMD EPYC).", "r²SCAN relaxations of one site, in our DFT code, 2 runs (95 to 96 atoms): 52 to 213 s each on 8 vCPUs (AMD EPYC)."]}